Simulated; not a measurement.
{"formula": "TiMn2", "space_group": "P6_3/mmc", "property": "phonon-limited electrical resistivity", "method": {"name": "An attempt at harmonic phonons and their coupling to each spin's electrons by linear response in PBEsol, without spin–orbit coupling", "program": "dft", "known_error": "It leaves out magnons and disorder of the spins, and in our tests it gave 0.24 to 0.79 times the measured resistivities of seven magnets that are ordered at 300 K, and Fe's current a polarisation of 21%, against 77% measured in a film (arXiv:2412.20531)."}, "notes": ["It's in PBEsol since we don't run r²SCAN's linear response on magnets.", "The remaining notes are on the crystal's structure and ground state.", "r²SCAN can give a metal moments that are too large, or that the real one lacks, and can choose the wrong order."], "caution": "The crystal's structure or ground state is in some doubt; see the notes after the results.", "structure": {"cell": {"a": 4.985, "c": 7.91}, "sites": [["Ti", "4f", "1/3", "2/3", 0.0695], ["Mn", "2a", 0, 0, 0], ["Mn", "6h", 0.8277, 0.6554, 0.25]], "relaxed_in": "r²SCAN", "starting_structure": "a calculated one from the Materials Project"}, "values": {"resistivity_300K_microohm_cm": null}, "ground_state": {"method": "r²SCAN", "program": "dft", "energy_above_hull_meV_per_atom": 0, "magnetic_order": "antiferromagnetic"}, "notes_on_the_results": {"notes": ["No value is given. PBEsol loses its moments, so the response would be of another state than the ground state's. Either state may be the real one.", "The remaining notes are on the crystal's structure and ground state.", "In its magnetic order, a distortion strains the crystal by up to 1.7% and shifts atoms by up to 0.09 Å, which is averaged out in the structure that is given."]}, "run_times": {"this_property": ["PBEsol single point (24 atoms, 45 k-points, spin-polarised): 48 s on 4 vCPUs (Intel Xeon).", "PBEsol single point, 2 runs (24 atoms, 320 k-points): 19 s and 44 s (spin-polarised) on 16 vCPUs.", "PBEsol relaxation, 2 runs (24 atoms, 128 k-points): 16 s (2 steps) and 32 s (spin-polarised, 8 steps) on 16 vCPUs.", "Together these used 33 vCPU-minutes."]}}